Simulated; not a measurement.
{"formula": "BaCaSn4", "space_group": "F-43m", "property": "orbital make-up of the electronic states", "method": {"name": "r²SCAN, with Löwdin's projections of the states", "program": "our DFT code", "known_error": "In our tests on 61 crystals, our DFT code and VASP agreed within 0.05 eV on a centre and 1 point on a share nine times in ten, but another choice of orbitals often changes a share by 10 to 60% of itself, and typically moves a centre by 0.1 eV, or by 0.3 for an early metal's d and 0.7 for a metal's p."}, "notes": ["Our DFT code projects the states on free atoms' orbitals, made orthogonal by Löwdin's method, and our own script averages over energy, so counts and shares are approximate.", "A shell's centre is the mean energy of the middle 80% of its filled states, over all its element's atoms, and its marks are the means around their 10% and 90% points. Its count includes its share of the bonds, so a formally empty shell has one too.", "Energies are from the Fermi level, and states are counted down to −17 eV. A shell may have gaps between its marks, so its centre is a mean and needn't be a level. Weight in a distant band can pull a mark far out, and the centre too.", "Densities of states are of both spins, and are converged to about 5%, except beside narrow peaks and in dips. Those at the Fermi level are averaged over about 0.1 eV, so beside a steep edge they take in its tail.", "The rest of the states lies in shells that aren't named, such as most elements' outer s, or in no orbital, as between the atoms. Most metals' empty p shells aren't projected on, so their neighbours' counts and shares take in part of that weight.", "The empty d shells of Ba and Ca are projected on for the shares, and not for the counts.", "The d shells of Ba and Ca are wide enough to take in part of the neighbours' states, so their weight at the Fermi level can be too high.", "These states are calculated without spin–orbit coupling, which would split Ba 5p and Sn 5p."], "caution": "Some of these results are doubtful; see the notes after them.", "structure": {"cell": {"a": 9.025}, "sites": [["Ba", "4a", 0, 0, 0], ["Ca", "4c", 0.25, 0.25, 0.25], ["Sn", "16e", 0.6279, 0.6279, 0.6279]], "relaxed_in": "r²SCAN", "starting_structure": "a calculated one from the Alexandria database"}, "values": {"filled_shells": {"Ba 5p": {"electrons_per_atom": 6.0, "centre_eV": -14.2, "lower_mark_eV": -14.3, "upper_mark_eV": -13.9}, "Sn 5s": {"electrons_per_atom": 1.6, "centre_eV": -6.87, "lower_mark_eV": -9.9, "upper_mark_eV": -1.8}, "Sn 5p": {"electrons_per_atom": 2.9, "centre_eV": -2.82, "lower_mark_eV": -7.7, "upper_mark_eV": -0.7}}, "states_at_the_fermi_level_per_eV_per_atom": 0.17, "mean_states_per_eV_per_atom_in_ranges_from_the_fermi_level": {"−1.5 to 0 eV": 0.47, "−0.3 to 0 eV": 0.33, "0 to 0.3 eV": 0.1, "0 to 1.5 eV": 0.59}, "shares_at_the_fermi_level_percent": {"Sn 5p": 58, "Sn 5s": 18, "Ba 5d": 10, "Ca 3d": 5, "the rest": 8}, "states_at_the_fermi_level_per_eV_per_atom_of_its_element": {"Ba 5d": 0.1, "Ca 3d": 0.053, "Sn 5s": 0.045, "Sn 5p": 0.14}}, "ground_state": {"method": "r²SCAN", "program": "our DFT code", "energy_above_hull_meV_per_atom": 175, "magnetic_order": "none"}, "notes_on_the_results": {"notes": ["Averaged over about 0.1 eV, the curve that gives the ranges' means has 0.064 at its own Fermi level, so the figures at the Fermi level depend much on how the states are smeared and sampled.", "Within 1.5 eV of the Fermi level the density of states, per eV and atom and averaged over about 0.1 eV, is highest (0.97) at +1.40 eV. Within 1.5 eV of the Fermi level it is lowest (0.033) at +0.05 eV."]}, "run_times": {"this_property": ["Our DFT code, r²SCAN single point with density of states, 4 runs (6 atoms, 13×13×13 k-mesh for the density of states): from 30 s (7×7×7 k-mesh) to 45 s (10×10×10 k-mesh) on 4 vCPUs (AMD EPYC), summing to 2.5 min.", "Of these, the runs added for the analysis of the shells (methods run: r²SCAN) used 4.8 vCPU-minutes.", "Of these, the runs added for the analysis of the Fermi level (methods run: r²SCAN) used 5.0 vCPU-minutes.", "A calculation may also rest on runs that weren't added for it."]}}